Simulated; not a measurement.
{"formula": "RbH2PO4", "space_group": "I-42d", "property": "the elastic constants, and the bulk, shear and Young's moduli", "method": {"name": "small strains, starting from the crystal as relaxed in PBE", "program": "our DFT code", "run_in": "PBE", "as_run": ["Our DFT code strained the relaxed crystal, in PBE."], "in_general": "The cell is strained slightly along each independent direction, its atoms are relaxed, and the elastic constants are read from the stresses, in the ground state's own method and magnetic order. The moduli are Hill's means for a dense polycrystal at 0 K. They say how a perfect crystal gives at first, and nothing of when it yields or breaks. Our DFT code, VASP or ABINIT gives the forces and stresses, and our own scripts fit the constants to them. Outside our DFT code they also relax the atoms, and they correct VASP's stress for its cutoff.", "caveats": ["In the real crystal, the H of each of the shortest hydrogen bonds lies in one of two places at random. Here it lies midway between them."]}, "notes": ["Our DFT code strained the relaxed crystal, in PBE."], "caution": "Some of these results are doubtful; see the notes after them.", "values": {"bulk_modulus_in_GPa": null, "shear_modulus_in_GPa": null, "Young's_modulus_in_GPa": null}, "structure": {"cell": {"a": 7.717, "c": 7.388}, "sites": [["Rb", "4a", 0, 0, 0], ["H", "8d", 0.3691, 0.25, 0.125], ["P", "4b", 0, 0, 0.5], ["O", "16e", 0.0935, 0.6369, 0.871]], "relaxed_in": "PBE", "starting_structure": "a calculated one from the Materials Project"}, "notes_on_the_results": {"notes": ["Stiffness: a strain of about 1% moves atoms by up to 0.24 Å, and that cell ends about 9 meV per atom below the relaxed crystal. So the crystal is unstable, or only a small barrier keeps it from a lower structure, and there are no reliable elastic constants. Atoms of the site H move furthest, one of them roughly along b, under the strain ε₃ = +1%, ε₆ = −1.5% (x along a and y in the plane of a and b).", "A linear fit to the stresses all the same gives, in GPa, C₁₁ = 62.6, C₁₂ = −11.7, C₁₃ = 15.0, C₃₃ = 46.9, C₄₄ = 8.6, C₆₆ = 9.6 (atoms relaxed under strains of about 1%, x along a and y in the plane of a and b). Hill's mean of those gives a bulk modulus of 23.0 GPa and a shear modulus of 13.5 GPa. These numbers may be far off, and don't count as results.", "That fit includes the lower structure's stress, so its numbers aren't this crystal's."]}, "run_times": {"this_calculation": ["Our DFT code, PBE relaxation in a fixed cell for the elastic constants, 4 runs (16 atoms, 5×5×5 k-mesh): from 69 s (21 steps) to 1.9 min (20 steps) on 16 vCPUs, summing to 6.0 min."]}}